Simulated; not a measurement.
{"formula": "Fe7Co", "space_group": "Immm", "property": "orbital make-up of the electronic states", "method": {"name": "r²SCAN, with Löwdin's projections of the states", "program": "our DFT code", "known_error": "In our tests on 61 crystals, our DFT code and VASP agreed within 0.05 eV on a centre and 1 point on a share nine times in ten, but another choice of orbitals often changes a share by 10 to 60% of itself, and typically moves a centre by 0.1 eV, or by 0.3 for an early metal's d and 0.7 for a metal's p."}, "notes": ["Our DFT code projects the states on free atoms' orbitals, made orthogonal by Löwdin's method, and our own script averages over energy, so counts and shares are approximate.", "A shell's centre is the mean energy of the middle 80% of its filled states, over all its element's atoms, and its marks are the means around their 10% and 90% points. Its count includes its share of the bonds, so a formally empty shell has one too.", "Energies are from the Fermi level, and states are counted down to −12 eV. A shell may have gaps between its marks, so its centre is a mean and needn't be a level. Weight in a distant band can pull a mark far out, and the centre too.", "Densities of states are of both spins, and are converged to about 5%, except beside narrow peaks and in dips. Those at the Fermi level are averaged over about 0.1 eV, so beside a steep edge they take in its tail.", "The rest of the states lies in shells that aren't named, such as most elements' outer s, or in no orbital, as between the atoms. Most metals' empty p shells aren't projected on, so their neighbours' counts and shares take in part of that weight.", "The remaining notes are on the crystal's structure and ground state.", "r²SCAN puts the magnetic metals Cr, Fe and Co too low in energy beside many of their compounds, so one that has been made can seem unstable, most of all where that element is among its competing phases.", "r²SCAN can give a metal moments that are too large, or that the real one lacks, and can choose the wrong order."], "values": {"filled_shells": {"Fe 3d": {"electrons_per_atom": 6.8, "centre_eV": -2.38, "lower_mark_eV": -4.5, "upper_mark_eV": -0.7}, "Co 3d": {"electrons_per_atom": 7.8, "centre_eV": -2.49, "lower_mark_eV": -4.5, "upper_mark_eV": -1.1}}, "states_at_the_fermi_level_per_eV_per_atom": 0.58, "mean_states_per_eV_per_atom_in_ranges_from_the_fermi_level": {"−1.5 to 0 eV": 1.42, "−0.3 to 0 eV": 0.7, "0 to 0.3 eV": 0.47, "0 to 1.5 eV": 0.49}, "shares_at_the_fermi_level_percent": {"Fe 3d": 83, "Co 3d": 5, "the rest": 13}, "states_at_the_fermi_level_per_eV_per_atom_of_its_element": {"Fe 3d": 0.55, "Co 3d": 0.22}}, "structure": {"cell": {"a": 2.846, "b": 4.043, "c": 16.128}, "sites": [["Fe", "2a", 0, 0, 0], ["Fe", "4i", 0, 0, 0.2501], ["Fe", "4j", 0.5, 0, 0.1258], ["Fe", "4j", 0.5, 0, 0.3768], ["Co", "2c", 0.5, 0.5, 0]], "relaxed_in": "r²SCAN", "starting_structure": "a calculated one from the Alexandria database"}, "ground_state": {"method": "r²SCAN", "program": "our DFT code", "energy_above_hull_meV_per_atom": 3, "magnetic_order": "ferromagnetic"}, "notes_on_the_results": {"notes": ["Within 1.5 eV of the Fermi level the density of states, per eV and atom and averaged over about 0.1 eV, is highest (2.18) at the lower end of that range. Within 1.5 eV of the Fermi level it is lowest (0.30) at +0.45 eV."]}, "run_times": {"this_property": ["Our DFT code, r²SCAN single point with density of states (8 atoms, 13×13×13 k-mesh, 23×23×23 k-mesh for the density of states, spin-polarised): 1.8 min on 16 vCPUs (AMD EPYC)."]}}